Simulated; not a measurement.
{"formula": "ZnScAlS4", "space_group": "Imma", "property": "lattice thermal conductivity", "of": {"temperature_K": 600}, "method": {"name": "the phonons' Boltzmann equation with three-phonon, four-phonon and isotope scattering, and wave-like tunnelling between branches, on forces from r²SCAN", "program": "The DFT code, phono3py 4.13 and FourPhonon 1.3, with our own scripts for the force constants", "known_error": "In our test of r²SCAN near 300 K on 7 crystals with such strongly damped phonons, it was typically a factor of 1.4 from the measured value, and mostly too low."}, "notes": ["The crystal is taken as perfectly ordered, and any mixing of its elements on one kind of site, as in a solid solution, would usually lower the conductivity, and greatly if their masses differ widely.", "The conductivity is a mean over directions, for the perfect lattice as it is at 0 K, whether or not that survives to this temperature.", "The force constants were fitted to the forces in 100 randomly displaced supercells, with Born charges found by perturbation theory with r²SCAN.", "The strongest bonds set the cubic forces' share, which says little of a loosely held atom.", "The carriers' medians are weighted by the heat that each mode carries, and that of the free path needn't be the product of the other two. These medians follow whichever modes still carry the heat, so more scattering can raise them.", "Branches are counted from the lowest at each wavevector.", "The phonons' mesh has 630 wavevectors, and a listed mode's share of the heat is that of all its equivalent wavevectors together. The modes nearest Γ also stand for the longer waves that the mesh misses, so their shares, and those of the lowest frequencies, depend on the mesh.", "Tunnelling between branches is in the conductivity, and is left out of the shares of the heat and of the medians.", "An element's sites are numbered in the order in which the structure lists them.", "Wavevectors q are in the reciprocal axes of the conventional cell.", "The remaining notes are on the crystal's structure and ground state.", "The gap in r²SCAN is typically 20 to 30% too narrow, by our tests."], "caution": "Some of these results are doubtful; see the notes after them.", "structure": {"cell": {"a": 7.251, "b": 7.246, "c": 10.311}, "sites": [["Zn", "4e", 0, 0.25, 0.6263], ["Sc", "4c", 0.25, 0.25, 0.25], ["Al", "4a", 0, 0, 0], ["S", "8h", 0, 0.0051, 0.2365], ["S", "8i", 0.2276, 0.25, 0.0012]], "relaxed_in": "r²SCAN", "starting_structure": "a calculated one from the Alexandria database"}, "values": {"conductivity_W_per_m_K": 3.7, "conductivity_by_axis_W_per_m_K": {"a": 3.7, "b": 3.8, "c": 3.7}, "isotopically_pure_conductivity_W_per_m_K": 3.7, "conductivity_in_100_nm_grains_W_per_m_K": 2.5, "conductivity_by_axis_within_one_100_nm_grain_W_per_m_K": {"a": 2.5, "b": 2.5, "c": 2.3}, "frequency_below_which_heat_is_carried_in_100_nm_grains_cm-1": {"50%": 66, "90%": 183}, "percent_of_heat_by_the_lowest_three_branches_in_100_nm_grains": 75, "lattice_thermal_diffusivity_mm2_per_s": 1.8, "isochoric_heat_capacity_MJ_per_m3_K": 2.08, "heat_carriers": {"median_free_path_nm": 46, "median_speed_km_per_s": 3.4, "median_lifetime_ps": 12, "percent_of_heat_capacity_that_carries_half_the_heat": 0.4}, "frequency_below_which_heat_is_carried_cm-1": {"50%": 51, "90%": 153}, "percent_of_heat_by_frequency_cm-1": {"0 to 40": 31, "40 to 60": 29, "60 to 80": 17, "80 to 100": 7, "100 to 120": 1, "120 to 140": 2, "140 to 160": 2, "160 to 180": 3, "180 to 200": 2, "over 200": 5}, "percent_of_heat_by_branch": {"1": 25, "2": 38, "3": 22, "4": 1, "5": 0, "6": 0, "7 to 42": 14}, "modes_that_carry_the_most_heat": [{"branch": 2, "at": "q = (0, 1/9, 0)", "equivalent_wavevectors": 2, "frequency_cm-1": 21, "speed_km_per_s": 4.0, "lifetime_ps": 100, "percent_of_heat": 3.5}, {"branch": 2, "at": "q = (1/7, 0, 0)", "equivalent_wavevectors": 2, "frequency_cm-1": 25, "speed_km_per_s": 3.8, "lifetime_ps": 79, "percent_of_heat": 3.4}, {"branch": 2, "at": "q = (0, 0, 1/5)", "equivalent_wavevectors": 2, "frequency_cm-1": 26, "speed_km_per_s": 3.9, "lifetime_ps": 69, "percent_of_heat": 3.2}, {"branch": 1, "at": "q = (0, 0, 1/5)", "equivalent_wavevectors": 2, "frequency_cm-1": 25, "speed_km_per_s": 3.7, "lifetime_ps": 78, "percent_of_heat": 3.1}, {"branch": 2, "at": "q = (1/7, 1/9, 1/5)", "equivalent_wavevectors": 8, "frequency_cm-1": 42, "speed_km_per_s": 3.8, "lifetime_ps": 25, "percent_of_heat": 3.0}, {"branch": 1, "at": "q = (1/7, 1/9, 0)", "equivalent_wavevectors": 4, "frequency_cm-1": 32, "speed_km_per_s": 3.7, "lifetime_ps": 47, "percent_of_heat": 3.0}, {"branch": 3, "at": "q = (0, 1/9, 1/5)", "equivalent_wavevectors": 4, "frequency_cm-1": 56, "speed_km_per_s": 6.6, "lifetime_ps": 14, "percent_of_heat": 2.9}, {"branch": 3, "at": "q = (0, 1/9, 0)", "equivalent_wavevectors": 2, "frequency_cm-1": 35, "speed_km_per_s": 6.7, "lifetime_ps": 30, "percent_of_heat": 2.8}], "heat_capacity_weighted_anharmonic_linewidth_percent_of_frequency": 4.9, "cubic_forces_at_classical_thermal_displacements_percent_of_harmonic": 26, "four_phonon_percent_of_heat_carrying_phonons_scattering": 11, "tunnelling_percent_of_conductivity": 12}, "ground_state": {"method": "r²SCAN", "program": "dft", "energy_above_hull_meV_per_atom": 38, "magnetic_order": "none"}, "notes_on_the_results": {"notes": ["The conductivity would be 11% higher without four-phonon scattering, and unchanged in the relaxation-time approximation.", "Our own correction for the longest sound waves, which phono3py's mesh samples poorly, gives 15% of the conductivity.", "The grains' walls are taken to scatter every phonon. The conductivity in grains includes 0.46 W/(m K) of tunnelling, which was calculated again with the walls' scattering added to the modes' widths. The values by axis within one grain include tunnelling.", "Tunnelling isn't calculated again for the mean values without four-phonon scattering and with one isotope of each element, but is held at 0.46 W/(m K).", "By the fitted force constants, the lowest optical mode at Γ is 97 cm⁻¹, moving the atoms mostly along a, with 47% of its kinetic energy on Zn, 27% on Sc and 26% on S (20% on S1); and the lowest mode of the waves that double the cell, at q = (0, 1/2, 1/2), is 66 cm⁻¹, moving the atoms mostly along a, with 44% of its kinetic energy on S (32% on S1 and 11% on S2), 33% on Sc and 19% on Zn. A mode can be low because its atoms are heavy, so these shares needn't show which atom is held most loosely.", "At 600 K its phonons are strongly damped. Heat then also shifts their frequencies, which is left out, and can change the value by a third or more.", "A separate calculation of its harmonic spectrum, by frozen waves, found no imaginary mode at its own wavevectors."]}, "run_times": {"this_property": ["Drawing of randomly displaced supercells: 2 s on 4 vCPUs (AMD EPYC).", "r²SCAN single point, 104 runs: from 6 s (42 atoms, 12 k-points) to 23 s (70 atoms, 16 k-points) on 16 vCPUs (AMD EPYC), summing to 23 min.", "r²SCAN DFPT permittivity and Born charges with their ground state (14 atoms, 108 k-points, further k-points of its own for the field's response): 35 s on 16 vCPUs (AMD EPYC).", "phono3py and FourPhonon, phonon Boltzmann transport with three-phonon scattering and randomly sampled four-phonon processes, after a fit of force constants to given forces (14 atoms, 630 three-phonon q-points): 5.2 min on 16 vCPUs (AMD EPYC).", "Together these used 7.6 vCPU-hours."]}}